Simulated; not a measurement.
{"formula": "La6Pd2Au", "space_group": "Immm", "property": "Mössbauer parameters", "of": {"nucleus": "197Au"}, "method": {"name": "r²SCAN", "program": "dft", "known_error": "Those of linear gold(I) were 11 to 38% too small, and those of square-planar gold(III) up to 1.9 mm/s off, most of all where the measured one is near zero."}, "notes": ["Spin–orbit coupling is left out, which can move the gradients at and beside Au. In our tests it moved some heavy elements' by next to nothing, and Bi's in Bi₂Se₃ by over half.", "Where the asymmetry is near 1, the signs and Vzz's axis say little.", "The line was fitted to shifts from −1.47 to +2.45 mm/s, so one outside that range may be further off."], "values": {"sites": {"Au1": {"isomer_shift_mm_per_s": null, "quadrupole_splitting_mm_per_s": -0.22, "Vzz_1e21_V_per_m2": -1.83, "asymmetry": 0.9, "Vzz_axis": "along b"}, "Au2": {"isomer_shift_mm_per_s": null, "quadrupole_splitting_mm_per_s": 1.72, "Vzz_1e21_V_per_m2": 15.1, "asymmetry": 0.66, "Vzz_axis": "along b"}}}, "structure": {"cell": {"a": 9.784, "b": 10.404, "c": 10.602}, "sites": [["La", "8l", 0, 0.3134, 0.2387], ["La", "8m", 0.1988, 0, 0.1668], ["La", "8n", 0.2835, 0.3278, 0], ["Pd", "4g", 0, 0.1553, 0], ["Pd", "4i", 0, 0, 0.3658], ["Au", "2b", 0, 0.5, 0.5], ["Au", "2d", 0.5, 0, 0.5]], "relaxed_in": "r²SCAN", "starting_structure": "a calculated one from the Alexandria database"}, "ground_state": {"method": "r²SCAN", "program": "dft", "energy_above_hull_meV_per_atom": 45, "magnetic_order": "none"}, "notes_on_the_results": {"notes": ["The parameters are for atoms at rest. Velocities are for the γ ray of 77.3 keV. The splitting has the sign of eQVzz, for the ground level's tabulated quadrupole moment Q of +547 mb (Stone, IAEA, INDC(NDS)-0833, 2021). A site's number counts its element's sites in the structure's order.", "At Au1 the isomer shift comes out as +4.80 mm/s.", "At Au2 the isomer shift comes out as +6.50 mm/s.", "By Löwdin's projections in the DFT code, Au1's d orbitals hold 9.58 electrons, and dxy + dx²−y² − (dxz + dyz)/2 − dz² is −0.02, with z along the axis of Vzz; Au2's d orbitals hold 9.57 electrons, and dxy + dx²−y² − (dxz + dyz)/2 − dz² is +0.01, with z along the axis of Vzz. These counts move charge from anions to cations, so they compare only between sites with like neighbours, and to about 0.03 electron. A positive imbalance makes Vzz more positive, but uneven p orbitals, which aren't counted, often outweigh it.", "The isomer shift is against a source in Pt, from the density at the nucleus by a straight line that is fitted to the measured shifts of 12 sites. It misses those by nearly a fifth of their range, so the shift isn't given as a value."]}, "run_times": {"this_property": ["r²SCAN single point with electric field gradients (18 atoms, 7×7×7 k-mesh): 2.9 min on 4 vCPUs (Intel Xeon).", "r²SCAN single point with electric field gradients on a coarser k-mesh as a check (18 atoms, 192 k-points): 63 s on 4 vCPUs (Intel Xeon).", "r²SCAN single point (18 atoms, 192 k-points): 50 s on 16 vCPUs (Intel Xeon).", "Together these used 29 vCPU-minutes."]}}